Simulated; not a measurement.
{"material": "amorphous SiO₂/largely crystalline HfO₂ with an oxide layer of 75% Ta and 25% V", "family": "dipole layers between amorphous silica and largely crystalline hafnia", "design": {"dopant": "Ta", "codopant": "V", "share": 25}, "added_cations_1e14_per_cm2": {"Ta": 5.44, "V": 1.81}, "method": "Learned potentials made this structure. NEP89 quenched the two films, and PET-MAD relaxed them, and then, with every mass set to 25 u, melted the middle of the stack at 5000 K, held it at 3200 K for 4.5 ps, cooled it to 1400 K in 9 ps and then to 100 K, and relaxed it. r²SCAN at 500 eV (PAW, Γ point, dipole correction) then relaxed it for up to 12 steps, towards 0.12 eV/Å. Atoms tagged 0 stayed where the potentials put them, and those tagged 2 moved as one body. The undoped stacks' and crystalline oxides' values were calculated beforehand in the DFT code, with the same PAW files. A threshold shift is the vacuum step of a blank, which is the same stack with a layer of HfO₂, less this stack's.", "check_against_measurements": "This method missed its check: for six elements, differences between mean shifts were 0.32 V off, where 0.25 was allowed and predicting no change gives 0.44. That supports a large change's direction, and not its size. The other quantities are unchecked. No measured shift was compared for V.", "limits": "There is no silicon channel, gate metal or fixed charge, and the layer was put at the interface by hand. The potentials have no explicit long-range electrostatics. PET-MAD's energies favour large dipoles more than r²SCAN's do, so it probably exaggerates differences between layers. The slab's free faces can set its gap. The melt's height is fixed by an assumed volume for each oxide, which the added thickness mostly repeats.", "note": "This is one small glass. Its step scatters from glass to glass by 0.6 to 1.2 V, depending on the layer, so only the mean of many is a prediction. A state's shares are as the DFT code divides it among the atoms, and another division would give other shares.", "zero_of_the_shifts": "The blank only adds HfO₂ to HfO₂, which should shift nothing, yet its vacuum step lies 0.26 ± 0.05 V from that of the stack with no layer, for an unknown cause. So the zero of these shifts is unsure by about that much, and those from the blank were mostly more negative than the measured ones. This layer's mean shift is negative from the blank and positive from the stack with no layer, so the calculation doesn't show which way it moves a threshold.", "threshold_shift_of_all_cells_V": {"mean": -0.199, "standard_error": 0.051, "cells": 126, "mean_from_the_stack_with_no_layer": 0.058}, "r2SCAN": {"vacuum_step_hafnia_less_silica_eV": -0.321, "slab_gap_eV": 2.067, "highest_filled_state_shares": {"O": 0.96, "Si": 0.0, "Hf": 0.04, "Ta": 0.0, "V": 0.0}, "lowest_empty_state_shares": {"O": 0.25, "Si": 0.0, "Hf": 0.03, "Ta": 0.02, "V": 0.7}, "threshold_shift_V": -0.968, "largest_force_left_eV_per_angstrom": 0.082, "dopants": {"Ta": {"effective_coordination_number": 5.26, "oxygen_bond_angstrom": 1.951, "share_of_its_oxygens_on_Si": 0.07, "share_of_its_oxygens_on_Hf": 0.79}, "V": {"effective_coordination_number": 3.86, "oxygen_bond_angstrom": 1.718, "share_of_its_oxygens_on_Si": 0.12, "share_of_its_oxygens_on_Hf": 0.62}}, "Si_O_Si_bridges": 46, "oxygens_on_one_Si": 4, "O_O_bonds": 0}, "structure_from_the_learned_potentials": {"cell_angstrom": [10.5, 10.5, 30.0], "elements": "O O O Si O Si Si Si Si O O O Si O O Si O O Si O Si O O Si O Si O Si O Si O O O O O Si O O Si O Si O O O O O O Si O O O O O O O Si O Si Si Si Si O Si O O O O O Si O O O O Hf O Hf Hf O O O O O O O O O Hf Hf O O O Hf O Hf O O O O Hf O Hf O O O Hf O Hf Hf O O O O Hf Hf Hf O Hf Hf O Hf O O O Hf Hf Hf O O O Hf O Hf O O O O O O O O Hf O O O O Ta O O Ta O O Ta Ta O O Ta O O O O V O O Ta O O O O V O O O", "tags": "1010011110010111110000110000100011111101010100100001000111101011010101002212212212222111212111222221221121112122122111121111221212211121211112221111111111111111111111111111", "positions_angstrom": [[2.787, 5.262, 10.505], [8.64, 5.703, 7.747], [2.089, 9.747, 9.368], [5.654, 4.928, 6.937], [6.681, 10.021, 9.046], [5.902, 0.916, 9.309], [9.632, 3.688, 10.861], [2.462, 6.335, 11.707], [1.627, 4.818, 9.444], [6.353, 4.644, 8.384], [8.553, 8.902, 7.629], [1.566, 2.618, 12.541], [1.719, 0.686, 8.728], [9.423, 2.16, 10.481], [8.198, 6.053, 12.317], [9.228, 0.728, 11.198], [4.57, 0.546, 10.172], [0.131, 0.455, 11.988], [2.967, 1.622, 6.159], [2.766, 3.223, 5.848], [8.082, 9.222, 9.126], [2.188, 3.916, 8.217], [8.039, 7.849, 10.054], [1.503, 1.252, 11.643], [8.873, 7.211, 5.6], [7.969, 4.474, 8.594], [9.904, 9.843, 5.588], [2.728, 4.519, 6.801], [8.595, 8.646, 12.505], [0.227, 0.651, 6.129], [0.451, 7.987, 6.969], [4.494, 1.259, 5.665], [7.014, 3.563, 12.338], [9.074, 10.183, 9.986], [8.475, 4.53, 10.102], [2.707, 8.291, 9.616], [1.569, 1.602, 10.056], [6.223, 7.444, 11.807], [8.563, 2.838, 6.206], [2.818, 0.483, 12.124], [8.208, 5.837, 6.176], [6.676, 1.987, 10.249], [2.876, 1.287, 7.753], [5.34, 1.517, 12.478], [8.455, 3.114, 7.82], [5.592, 3.574, 6.072], [1.622, 5.58, 12.904], [9.53, 8.482, 6.415], [0.432, 0.506, 7.744], [6.58, 5.996, 6.129], [1.726, 0.815, 5.467], [1.825, 7.587, 10.84], [4.114, 5.325, 7.063], [0.811, 6.047, 8.756], [7.326, 1.817, 5.79], [7.815, 7.484, 11.646], [4.808, 9.467, 12.409], [4.384, 0.395, 11.794], [4.759, 8.019, 11.699], [1.43, 6.865, 7.504], [6.759, 2.043, 11.88], [1.761, 5.754, 6.352], [8.122, 4.575, 13.004], [0.571, 4.095, 10.371], [8.563, 4.352, 5.52], [3.789, 6.929, 12.416], [5.712, 1.647, 7.904], [4.233, 8.234, 10.169], [5.797, 2.002, 6.333], [7.968, 0.972, 12.221], [2.737, 7.598, 8.134], [9.898, 2.016, 5.825], [8.13, 3.262, 22.72], [9.604, 10.261, 24.105], [5.774, 3.735, 17.975], [9.606, 3.261, 24.105], [1.766, 8.511, 23.001], [9.047, 7.044, 18.87], [0.4, 5.009, 24.472], [2.88, 6.761, 22.717], [6.76, 8.54, 20.885], [5.6, 6.763, 22.523], [8.458, 1.512, 24.533], [3.207, 5.011, 24.531], [8.128, 6.764, 22.721], [6.728, 1.425, 20.905], [6.343, 3.264, 20.044], [4.033, 10.194, 16.735], [0.399, 8.512, 24.475], [8.134, 10.104, 15.136], [5.599, 10.261, 22.524], [5.328, 0.021, 20.365], [8.199, 3.244, 19.411], [10.381, 6.883, 20.468], [0.353, 3.26, 22.517], [5.648, 1.51, 24.48], [2.882, 3.261, 22.716], [8.459, 8.513, 24.533], [4.353, 3.26, 24.107], [1.732, 1.241, 20.746], [7.017, 1.512, 23.009], [3.206, 1.512, 24.53], [3.027, 3.92, 18.452], [1.142, 10.01, 18.608], [7.018, 5.012, 23.007], [10.394, 0.67, 16.607], [5.372, 6.849, 20.471], [0.024, 10.398, 20.386], [0.35, 10.26, 22.518], [6.561, 5.112, 20.828], [0.351, 6.762, 22.518], [8.46, 5.014, 24.532], [7.313, 3.972, 16.423], [7.015, 8.512, 23.01], [1.769, 5.009, 23.001], [9.566, 5.181, 20.816], [2.664, 8.512, 19.271], [2.722, 1.804, 19.11], [4.23, 8.63, 20.571], [4.35, 10.26, 24.108], [3.499, 1.835, 17.084], [3.716, 10.407, 18.813], [1.563, 6.614, 19.264], [9.008, 6.744, 16.866], [1.768, 1.511, 23.001], [9.604, 6.762, 24.104], [7.925, 8.611, 17.21], [5.648, 5.01, 24.477], [4.493, 1.995, 19.98], [4.351, 6.76, 24.107], [5.603, 3.26, 22.523], [10.126, 2.634, 16.929], [3.949, 5.277, 20.704], [1.394, 8.59, 20.862], [3.206, 8.511, 24.529], [5.079, 8.419, 16.331], [0.399, 1.512, 24.472], [9.539, 1.454, 20.951], [2.674, 8.635, 17.237], [0.594, 2.692, 18.667], [9.965, 3.271, 20.395], [2.878, 10.261, 22.717], [8.128, 10.262, 22.72], [5.647, 8.511, 24.482], [9.571, 3.948, 12.476], [5.308, 6.854, 17.212], [1.552, 4.488, 20.663], [0.168, 7.848, 16.783], [7.656, 0.077, 16.978], [0.333, 3.389, 15.176], [6.467, 10.049, 18.767], [7.931, 8.674, 19.291], [1.527, 3.901, 13.869], [4.226, 5.505, 16.441], [0.122, 9.287, 14.623], [0.994, 9.564, 16.565], [9.342, 8.67, 20.688], [8.758, 7.428, 14.912], [9.235, 4.638, 17.003], [6.954, 6.002, 16.614], [9.041, 8.919, 14.232], [7.985, 4.472, 14.577], [5.943, 0.445, 16.444], [4.248, 3.565, 16.587], [8.165, 2.064, 16.807], [2.997, 3.728, 14.914], [8.892, 10.294, 18.788], [6.435, 7.254, 18.8], [2.678, 5.184, 19.619], [2.43, 10.404, 15.595], [4.022, 6.795, 18.746], [5.648, 3.211, 15.481]]}, "structure_after_r2SCAN": {"cell_angstrom": [10.5, 10.5, 30.0], "elements": "O O O Si O Si Si Si Si O O O Si O O Si O O Si O Si O O Si O Si O Si O Si O O O O O Si O O Si O Si O O O O O O Si O O O O O O O Si O Si Si Si Si O Si O O O O O Si O O O O Hf O Hf Hf O O O O O O O O O Hf Hf O O O Hf O Hf O O O O Hf O Hf O O O Hf O Hf Hf O O O O Hf Hf Hf O Hf Hf O Hf O O O Hf Hf Hf O O O Hf O Hf O O O O O O O O Hf O O O O Ta O O Ta O O Ta Ta O O Ta O O O O V O O Ta O O O O V O O O", "tags": "1010011110010111110000110000100011111101010100100001000111101011010101002212212212222111212111222221221121112122122111121111221212211121211112221111111111111111111111111111", "positions_angstrom": [[2.77, 5.323, 10.5], [8.64, 5.703, 7.747], [2.104, 9.764, 9.342], [5.654, 4.928, 6.937], [6.681, 10.021, 9.046], [5.915, 0.92, 9.308], [9.627, 3.716, 10.87], [2.378, 6.429, 11.66], [1.63, 4.826, 9.444], [6.353, 4.644, 8.384], [8.553, 8.902, 7.629], [1.441, 2.622, 12.508], [1.719, 0.686, 8.728], [9.451, 2.186, 10.497], [8.225, 6.123, 12.265], [9.259, 0.73, 11.162], [4.578, 0.573, 10.166], [0.162, 0.394, 11.912], [2.967, 1.622, 6.159], [2.766, 3.223, 5.848], [8.082, 9.222, 9.126], [2.188, 3.916, 8.217], [7.999, 7.827, 9.988], [1.51, 1.252, 11.639], [8.873, 7.211, 5.6], [7.969, 4.474, 8.594], [9.904, 9.843, 5.588], [2.728, 4.519, 6.801], [8.342, 8.814, 12.328], [0.227, 0.651, 6.129], [0.451, 7.987, 6.969], [4.494, 1.259, 5.665], [7.056, 3.578, 12.298], [9.08, 10.204, 9.942], [8.47, 4.537, 10.099], [2.704, 8.315, 9.589], [1.586, 1.61, 10.048], [6.143, 7.327, 11.724], [8.563, 2.838, 6.206], [2.853, 0.53, 12.131], [8.208, 5.837, 6.176], [6.71, 1.979, 10.243], [2.876, 1.287, 7.753], [5.386, 1.522, 12.476], [8.455, 3.114, 7.82], [5.592, 3.574, 6.072], [1.392, 5.757, 12.758], [9.53, 8.482, 6.415], [0.432, 0.506, 7.744], [6.58, 5.996, 6.129], [1.726, 0.815, 5.467], [1.771, 7.663, 10.777], [4.114, 5.325, 7.063], [0.811, 6.047, 8.756], [7.326, 1.817, 5.79], [7.73, 7.503, 11.575], [4.862, 9.475, 12.358], [4.415, 0.418, 11.786], [4.725, 8.017, 11.678], [1.43, 6.865, 7.504], [6.796, 2.054, 11.872], [1.761, 5.754, 6.352], [8.066, 4.669, 13.001], [0.566, 4.118, 10.374], [8.563, 4.352, 5.52], [3.686, 7.008, 12.413], [5.712, 1.647, 7.904], [4.218, 8.25, 10.149], [5.797, 2.002, 6.333], [8.024, 0.999, 12.212], [2.737, 7.598, 8.134], [9.898, 2.016, 5.825], [7.648, 3.808, 22.448], [9.122, 10.807, 23.832], [5.291, 4.232, 17.838], [9.124, 3.807, 23.833], [1.284, 9.057, 22.729], [8.564, 7.534, 18.66], [-0.082, 5.555, 24.2], [2.398, 7.307, 22.445], [6.278, 9.104, 20.61], [5.118, 7.309, 22.251], [7.976, 2.058, 24.261], [2.725, 5.557, 24.259], [7.646, 7.31, 22.449], [6.262, 1.94, 20.635], [5.824, 3.788, 19.864], [3.61, 10.686, 16.477], [-0.083, 9.058, 24.203], [7.721, 10.519, 14.882], [5.117, 10.807, 22.252], [4.885, 0.519, 20.102], [7.677, 3.81, 19.133], [9.923, 7.396, 20.213], [-0.129, 3.806, 22.245], [5.166, 2.056, 24.208], [2.4, 3.807, 22.444], [7.977, 9.059, 24.261], [3.871, 3.806, 23.835], [1.262, 1.76, 20.502], [6.535, 2.058, 22.736], [2.724, 2.058, 24.258], [2.54, 4.412, 18.172], [0.763, 10.606, 18.346], [6.536, 5.558, 22.735], [9.986, 1.146, 16.319], [4.895, 7.354, 20.208], [-0.45, 10.933, 20.113], [-0.132, 10.806, 22.246], [6.094, 5.66, 20.576], [-0.131, 7.308, 22.246], [7.978, 5.56, 24.26], [6.924, 4.406, 16.445], [6.533, 9.058, 22.738], [1.287, 5.555, 22.729], [9.086, 5.709, 20.583], [2.213, 9.031, 19.021], [2.25, 2.26, 18.857], [3.756, 9.131, 20.323], [3.868, 10.806, 23.836], [3.103, 2.302, 16.857], [3.317, 10.889, 18.561], [1.104, 7.136, 18.995], [8.601, 7.193, 16.682], [1.286, 2.057, 22.729], [9.122, 7.308, 23.832], [7.479, 9.081, 16.968], [5.166, 5.556, 24.205], [4.003, 2.49, 19.752], [3.869, 7.306, 23.835], [5.121, 3.806, 22.251], [9.715, 3.089, 16.717], [3.482, 5.774, 20.427], [0.917, 9.131, 20.58], [2.724, 9.057, 24.257], [4.634, 8.881, 16.07], [-0.083, 2.058, 24.2], [9.055, 1.986, 20.669], [2.238, 9.14, 16.979], [0.135, 3.161, 18.45], [9.469, 3.81, 20.136], [2.396, 10.807, 22.445], [7.646, 10.808, 22.448], [5.165, 9.057, 24.21], [9.558, 4.026, 12.492], [4.876, 7.327, 16.958], [1.075, 5.022, 20.377], [-0.28, 8.363, 16.626], [7.199, 0.528, 16.718], [0.075, 3.808, 15.062], [6.038, 10.577, 18.477], [7.481, 9.18, 19.045], [1.227, 4.068, 13.665], [3.803, 5.967, 16.186], [-0.273, 9.67, 14.418], [0.58, 10.058, 16.308], [8.875, 9.188, 20.448], [8.343, 7.835, 14.742], [8.874, 5.115, 16.883], [6.551, 6.44, 16.423], [8.641, 9.311, 14.038], [7.796, 4.677, 14.547], [5.51, 0.909, 16.117], [3.852, 4.034, 16.37], [7.753, 2.476, 16.642], [2.723, 4.028, 14.679], [8.472, 10.776, 18.513], [5.971, 7.777, 18.552], [2.216, 5.693, 19.328], [2.02, 10.9, 15.318], [3.562, 7.282, 18.472], [5.336, 3.727, 15.356]]}, "run_times": ["melt and quench of 2 cells with the learned potential PET-MAD, 64 runs (172 atoms): 2,149 to 5,078 s each on 4 vCPUs (AMD EPYC, Intel Xeon).", "r²SCAN relaxation, 128 runs (172 atoms): 144 to 738 s each on 16 vCPUs (AMD EPYC, Intel Xeon).", "HSE06 single point, 4 runs (172 atoms): 580 to 1,245 s each on 16 vCPUs (AMD EPYC, Intel Xeon)."]}